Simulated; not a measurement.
{"formula": "Sr3Ce2ThAs6", "space_group": "C2/m", "property": "electric field gradients and quadrupole couplings", "method": {"name": "r²SCAN+rVV10", "program": "dft", "known_error": "In our tests on 74 crystals, 83 quadrupole couplings of various elements lay typically 10% from the measured ones, and within 25% four times in five, though small ones can be far off."}, "notes": ["The gradients are for atoms at rest. Vzz is the tensor's principal value of largest size. A coupling is the size of eQVzz/h, for the isotope's tabulated quadrupole moment Q (Stone, IAEA, INDC(NDS)-0833, 2021). A site's number counts its element's sites in the structure's order.", "Spin–orbit coupling is left out, which can move the gradients at and beside Ce and Th. In our tests it moved some heavy elements' by next to nothing, and Bi's in Bi₂Se₃ by over half.", "We haven't compared a gradient at Th with measurement, so the known error doesn't cover it.", "The remaining notes are on the crystal's structure and ground state.", "r²SCAN leaves the 4f electron of trivalent Ce at the Fermi level, which can make an insulator a metal. A partly filled 4f shell has several states in r²SCAN, and a calculation can end in one that is up to 0.1 eV per atom above the lowest."], "caution": "The crystal's structure or ground state is in some doubt; see the notes after the results.", "values": {"sites": {"Sr1": {"Vzz_1e21_V_per_m2": -1.82, "asymmetry": 0.19, "isotope": "87Sr", "quadrupole_coupling_size_MHz": 13.5, "highest_NQR_line_MHz": 2.24}, "Sr2": {"Vzz_1e21_V_per_m2": -1.73, "asymmetry": 0.16, "isotope": "87Sr", "quadrupole_coupling_size_MHz": 12.7, "highest_NQR_line_MHz": 2.12}, "Ce": {"Vzz_1e21_V_per_m2": null}, "Th": {"Vzz_1e21_V_per_m2": 8.88, "asymmetry": 0.01, "isotope": "229Th", "quadrupole_coupling_size_MHz": 668, "highest_NQR_line_MHz": 200}, "As1": {"Vzz_1e21_V_per_m2": 2.0, "asymmetry": 0.78, "Vzz_axis": "at 49° to its shortest bond (to Ce)", "isotope": "75As", "quadrupole_coupling_size_MHz": 15.1, "highest_NQR_line_MHz": 8.26}, "As2": {"Vzz_1e21_V_per_m2": 1.95, "asymmetry": 0.79, "Vzz_axis": "at 49° to its shortest bond (to Ce)", "isotope": "75As", "quadrupole_coupling_size_MHz": 14.6, "highest_NQR_line_MHz": 8.04}}}, "structure": {"cell": {"a": 7.479, "b": 12.955, "c": 7.53, "beta": 109.34}, "sites": [["Sr", "2a", 0, 0, 0], ["Sr", "4g", 0, 0.3337, 0], ["Ce", "4h", 0, 0.1668, 0.5], ["Th", "2d", 0, 0.5, 0.5], ["As", "4i", 0.2372, 0, 0.7231], ["As", "8j", 0.2429, 0.3314, 0.7229]], "relaxed_in": "r²SCAN+rVV10", "starting_structure": "a calculated one from the Alexandria database"}, "ground_state": {"method": "r²SCAN+rVV10", "program": "dft", "energy_above_hull_meV_per_atom": 1, "magnetic_order": "none"}, "notes_on_the_results": {"notes": ["In 10²¹ V/m², Vzz comes out as +4.2 (asymmetry 0.01) at Ce. That isn't given as a value, since the f shell may be partly filled, and this calculation can't be relied on for which of its orbitals are filled.", "By Löwdin's projections, As1's p orbital along the axis of Vzz holds 1.29 electrons, and the two across it 1.31 each on average; As2's p orbital along the axis of Vzz holds 1.29 electrons, and the two across it 1.31 each on average. These counts move charge from anions to cations, so they compare only between sites with like neighbours, and to about 0.03 electron. In our tests an imbalance of under 0.2 electron followed the gradient poorly.", "The remaining notes are on the crystal's structure and ground state.", "At its size, the gap in r²SCAN+rVV10 is typically 20 to 40% too narrow, by our tests, and can be under half the real one.", "Its Ce comes out tetravalent, with no moment, which is doubtful in a compound without N, O, F or Cl: in our tests Ce was trivalent in all 30 such compounds that had a gap and a measured structure, though most of their formulas ask for that. So the real crystal, if it exists, may have moments on Ce, and then a narrower gap or none, whatever the method's usual error."]}, "run_times": {"this_property": ["r²SCAN+rVV10 single point with electric field gradients (12 atoms, 5×5×5 k-mesh): 30 s on 16 vCPUs (Intel Xeon).", "r²SCAN+rVV10 single point (12 atoms, 5×5×5 k-mesh): 50 s on 16 vCPUs (Intel Xeon).", "Together these used 21 vCPU-minutes."]}}